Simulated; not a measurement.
{"property": "capture of carriers at a defect's level", "host": "wurtzite AlN", "formula": "AlN", "space_group": "P6_3mc", "defect": "Sc on a site of Al next to an interstitial H", "symbol": "Sc_Al–H_i", "level": "(+1/0)", "method": "Every value is calculated by DFT, and not measured, in our plane-wave PAW DFT code. Each is under its method's name: the screened hybrid HSE06; DD-r²SCAN, which is r²SCAN with a share of 1/ε∞ = 0.236 of unscreened exact exchange; the middle-range hybrid HISS; or plain r²SCAN, whose gap is too narrow. The cell has 160 sites, on r²SCAN's lattice, with one mean-value k-point and smooth cutoffs centred on 480 eV (HSE06 and HISS) and 510 eV (DD-r²SCAN and r²SCAN). Each charge's start came from a search of many sites, shapes and spins in r²SCAN and HSE06, on an earlier build. HSE06 relaxed those starts. To find two states that a downhill path joins, one charge's structure is then given the other charge and relaxed. Each method relaxed both states at those spins, and followed each along the line through the minima, with closed shells kept unpolarised. Lower electronic states were searched for at both minima's structures, and not at the other points. The points take a looser SCF tolerance than the default, which moved a test's energy by under 0.2 meV. Where the carrier leaves its orbital on the defect, the difference of the two curves is extended as a straight line. Levels have Kumagai and Oba's correction (Phys. Rev. B 89, 195205), and count from that method's own band edges. The ions beyond the cell are added, as a second vibration that a point charge displaces, to the relaxation energies, Huang–Rhys factors, light, barriers and cross-sections. Cross-sections follow Alkauskas, Yan and Van de Walle (Phys. Rev. B 90, 075202), on each method's anharmonic curves. All take HSE06's electron–phonon coupling with the bands within 26 meV of the edge, uncorrected for the cell's charge, and a point charge's Sommerfeld factor at HSE06's harmonic mean mass. That analysis is by our own code. There is no spin–orbit coupling, dispersion term, vibrational entropy or narrowing of the gap by vibrations.", "lab_check": {"result": "This kind missed most of the marks that were set before it was compared with measurements. Only its levels passed. The figures are HSE06's, mostly for Si, Ge and GaN, and no gate oxide or silicon nitride was checked.", "levels": "Passed in HSE06 and DD-r²SCAN, and missed in the other two. 55 of 57 were found, and missed by 0.13 eV on average (10% of the gap), and by up to 0.67. DD-r²SCAN's missed by 0.13, HISS's by 0.18 and r²SCAN's by 0.28. Differences within a host missed by 0.14 eV, which is 90% of their mean size, though those over 0.2 eV had the right sign in 93% of pairs. The only three in oxides (Ga₂O₃ and ZnO) were all about 0.4 eV too shallow (34 to 71% of their depth). HSE06's gaps of GaN and AlN are 8% too narrow, and the other hybrids' 5 to 16% too wide. Oxides' gaps may be further off.", "relaxation_energies": "Missed. 20 were too large by 0.17 eV on average (53% of the measured mean), as an offset and not a factor, and the other hybrids' were larger still. In GaN about 0.07 eV of that comes from how the measured ones are defined. Changes within a host were good to 28%, and those over 0.1 eV had the right sign in 96% of pairs. Ten phonon energies were 37% too low, largely as they leave out the ions beyond the cell.", "light": "Missed. All 16 energies were too low, by 0.45 eV on average (17%; DD-r²SCAN's missed by 12% and HISS's by 11%) and by up to 1.3 in ZnO, though changes over 0.2 eV within a host all had the right sign. Ten widths in GaN were within 11% on average, but their order was unreliable.", "cross_sections": "Missed badly. 30 of 44 got a value. The 16 that release under three times their relaxation energy were off by a median factor of 10, and by up to 10⁵. The other 14 were off by a median factor of about 6,000, and by up to 10¹⁰ or more, nearly all too low, as were all 7 at attractive centres.", "barriers": "Missed. The cross-sections' own had a value for only 11, which missed by 0.02 eV on average, or as much as their size. Of the 16 classical barriers on the curves, 8 were under 0.1 eV, and the rest were 0.12 to 2.3 eV. So a high barrier or a small cross-section here doesn't show that the real capture is slow."}, "known_error": "A random sample, of 69 levels of 25 defects, was repeated in HSE06 in a cell about twice as large, at one k-point. In gaps over 2 eV the levels moved by 0.3% of the gap on average, the relaxation energies by 1.5% of their mean and the barriers by 5% of theirs. In narrower gaps those were 1.3%, 7% and 27%, the last mostly in a few cases. Cross-sections typically moved under twofold, but at worst by over 10⁵ (in Ge). By the later, fuller set of those repeats, about one in nine distances between the minima, and one in seven Huang–Rhys factors, moved by 10% or more. Searching 26 crossings in all coordinates changed their barriers by about 20% of their mean, and lowered 5 by over 0.1 eV. In a small cell, VASP's HSE06 repeated 172 sums of the two relaxation energies to 0.3% of their mean in the wider gaps, and to 0.5% in the narrower. In one more it ended in another electronic state, and was 55% higher. A barrier that rests on an extended curve is rough. Searching 61 defects again, with three times the random moves, found a lower state at 7 of their 183 stable charges (4%).", "definitions": "Q is the mass-weighted distance along the straight line from the higher charge's minimum (x = 0) to the lower's (x = 1). A charge's relaxation energy is its energy at the other's structure above its own minimum. Its phonon energy is from the cell's curvature along Q about that minimum, and its Huang–Rhys factor counts the phonons in its relaxation. A barrier on the curves is the least classical energy at which the two states meet, with the carrier at its band's edge. Tunnelling or a crossing off the line can make a real activation energy far lower, and a repulsive centre's field adds to it. Marcus's is (released − λ)²/4λ, for the mean relaxation energy λ, where the two are within twofold. A capture is inverted if it releases more than the final charge's relaxation energy. Light's energies are vertical ones, between the level and that band's edge. They're given where they lie in the gap and both charges keep the carrier on the defect, and don't show that it glows. A width is at half height, for a Gaussian. It takes one vibration along the line for all those in the cell, and so is narrower than they would give wherever soft and stiff ones both take part. A cross-section is for direct capture by many phonons alone, into one final structure, and is the coefficient over √(3kT/m), with the density-of-states mass. It leaves out capture through excited or hydrogen-like states, other vibrations, Auger capture and light, so a real one can be far larger. The carrier is taken to be in its band, though many oxides trap holes by themselves. A host's atom between the sites, with an empty site beside it, has sometimes just swung aside by about 1 Å, with its bonds whole. A small v is a vacancy.", "notes_with_values_in_HSE06_unless_they_name_another_method": ["Some of these results are doubtful; see the notes after them."], "band_gap_eV": {"HSE06": 5.59, "DD-r²SCAN": 6.65, "HISS": 6.62, "r²SCAN": 4.91}, "level_above_valence_band_eV": {"HSE06": 3.82, "DD-r²SCAN": 4.3, "HISS": 4.42, "r²SCAN": 3.11}, "distance_between_the_minima_u½Å": {"HSE06": 2.4, "DD-r²SCAN": 2.42, "HISS": 2.42, "r²SCAN": 2.43}, "longest_move_of_an_atom_Å": {"HSE06": 0.98, "DD-r²SCAN": 1.01, "HISS": 0.98, "r²SCAN": 1.04}, "part_of_each_relaxation_energy_from_ions_beyond_the_cell_eV": 0.2, "states": [{"charge": 1, "net_spin_μB": 0, "structure_in_HSE06": "One H lies between the sites, with 1 N at 1.03 Å. One Sc lies 0.33 Å from a 4-fold site of Al, with 5 N at 1.99 to 2.64 Å and 1 H at 2.06 Å. Those two atoms are 2.06 Å apart.", "relaxation_energy_eV": {"HSE06": 3.53, "DD-r²SCAN": 3.75, "HISS": 4.07, "r²SCAN": 3.17}, "phonon_energy_meV": {"HSE06": 210, "DD-r²SCAN": 219, "HISS": 217, "r²SCAN": 218}, "Huang_Rhys_factor": {"HSE06": 18.0, "DD-r²SCAN": 18.0, "HISS": 20.0, "r²SCAN": 15.0}}, {"charge": 0, "net_spin_μB": 1, "structure_in_HSE06": "One H lies between the sites, with 2 Al at 2.01 Å, 1 Sc at 2.02 Å and 4 N at 2.09 to 2.34 Å. One Sc lies on a 4-fold site of Al, with 1 H at 2.02 Å and 4 N at 2.04 to 2.10 Å. Those two atoms are 2.02 Å apart.", "relaxation_energy_eV": {"HSE06": 1.45, "DD-r²SCAN": 1.55, "HISS": 1.45, "r²SCAN": 1.54}, "phonon_energy_meV": {"HSE06": 50, "DD-r²SCAN": 50, "HISS": 51, "r²SCAN": 50}, "Huang_Rhys_factor": {"HSE06": 27.0, "DD-r²SCAN": 29.0, "HISS": 27.0, "r²SCAN": 28.0}}], "electron_capture": {"reaction": "Sc_Al–H_i(+1) + e⁻ → Sc_Al–H_i(0)", "centre": "attractive", "energy_released_eV": {"HSE06": 1.78, "DD-r²SCAN": 2.35, "HISS": 2.2, "r²SCAN": 1.8}, "barrier_on_the_curves_eV": {"r²SCAN": 0.06}, "emitted_light_eV": {"HSE06": 0.32, "DD-r²SCAN": 0.8, "HISS": 0.74, "r²SCAN": 0.26}, "its_width_at_0_K_eV": {"DD-r²SCAN": 0.47, "HISS": 0.44}, "absorbed_light_that_frees_the_carrier_eV": {"HSE06": 5.31, "DD-r²SCAN": 6.1, "HISS": 6.26}, "doubts_on_the_cross_section": "The coupling along the line is very weak, as it is where symmetry forbids it, so other vibrations, or a band just past the edge, may carry the capture. An attractive centre often captures much faster through its hydrogen-like states.", "direct_multiphonon_cross_section_at_300_K_cm²": {"HSE06": 1.3e-17, "DD-r²SCAN": 3.1e-19, "HISS": 4.3e-19, "r²SCAN": 1.8e-17}, "its_range_among_the_hybrids_in_decades": 1.6, "in_HSE06": {"coupling_eV_per_u½Å": 0.0006, "coupling_taken_at": "Sc_Al–H_i(0)", "Sommerfeld_factor_at_300_K": 11.0, "coefficient_at_300_K_cm³_per_s": 2.7e-10, "cross_section_cm²": {"150 K": 2.5e-17, "450 K": 8.5e-18}, "its_activation_energy_near_300_K_eV": -0.03}}, "hole_capture": {"reaction": "Sc_Al–H_i(0) + h⁺ → Sc_Al–H_i(+1)", "centre": "neutral", "energy_released_eV": {"HSE06": 3.82, "DD-r²SCAN": 4.3, "HISS": 4.42, "r²SCAN": 3.11}, "barrier_on_the_curves_eV": {"HSE06": 0.05, "DD-r²SCAN": "not found, as the level stops moving", "HISS": 0.08, "r²SCAN": 0.0}, "emitted_light_eV": {"HSE06": 0.29, "DD-r²SCAN": 0.54, "HISS": 0.36}, "absorbed_light_that_frees_the_carrier_eV": {"HSE06": 5.27, "DD-r²SCAN": 5.84, "HISS": 5.87, "r²SCAN": 4.65}, "doubts_on_the_cross_section": "With the coupling at Sc_Al–H_i(0) instead, HSE06 gives 3.7e-17 cm².", "direct_multiphonon_cross_section_at_300_K_cm²": {"HSE06": 5.8e-16, "HISS": 3.4e-16, "r²SCAN": 3.2e-15}, "its_range_among_the_hybrids_in_decades": 0.2, "in_HSE06": {"coupling_eV_per_u½Å": 0.012, "coupling_taken_at": "Sc_Al–H_i(+1)", "Sommerfeld_factor_at_300_K": 1.0, "coefficient_at_300_K_cm³_per_s": 5.3e-09, "cross_section_cm²": {"150 K": 7.6e-16, "450 K": 5.2e-16}, "its_activation_energy_near_300_K_eV": -0.01}}, "agreement_between_methods": {"the_level_lies": {"in the gap's upper half": "HSE06, DD-r²SCAN, HISS and r²SCAN"}, "the_lower_barrier_on_the_curves_is": {"neither, within 0.05 eV or both too high": "HSE06", "the hole's": "HISS and r²SCAN"}, "the_electron's_capture_is": {"inverted": "HSE06, DD-r²SCAN, HISS and r²SCAN"}, "the_hole's_capture_is": {"inverted": "HSE06, DD-r²SCAN and HISS", "not inverted": "r²SCAN"}, "range_of_λ_among_the_hybrids_as_percent_of_its_mean": 10}, "atoms_in_HSE06": {"orbital_that_takes_the_carrier": "By Löwdin's projections at x = 0.44 and one k-point, which can make like atoms differ, it has 33% on H1 (mostly s), 21% on N1 (mostly p) and 12% on Sc1 (mostly d), and 2% on the half of the atoms that is furthest from the defect.", "bonds_and_near_distances_that_change_most_Å_from_+1_to_0": ["N1–H1 1.028 → 2.141", "N7–Sc1 2.635 → 2.944", "N1–Sc1 2.282 → 2.101", "N1–Al3 2.001 → 1.876", "Al1–N1 1.968 → 1.883", "N1–Al2 1.969 → 1.884"], "columns": "atom | place at x = 0, in Å from the defect's middle | move to x = 1, in Å | moments at x = 0 and 1, in μB | Bader charges likewise", "nearest_atoms": ["H1 | 0.46 0.26 0.88 | 0.69 0.40 -0.57 | 0.00 0.31 | 0.33 -0.20", "Sc1 | -0.46 -0.26 -0.88 | 0.06 0.03 0.24 | 0.00 0.08 | 1.93 1.92", "N1 | -0.31 -0.18 1.40 | -0.10 -0.06 0.07 | 0.00 0.07 | -2.02 -2.31", "N2 | -2.15 -1.25 -1.23 | 0.05 0.03 0.03 | 0.00 0.01 | -2.32 -2.34", "N3 | 1.28 -1.22 -1.20 | 0.00 -0.02 -0.02 | 0.00 0.04 | -2.32 -2.32", "N4 | -0.41 1.73 -1.20 | -0.01 0.01 -0.02 | 0.00 0.04 | -2.32 -2.32", "Al1 | 1.24 -1.22 2.02 | -0.08 0.08 -0.06 | 0.00 0.01 | 2.48 2.48", "Al2 | -0.44 1.68 2.02 | 0.03 -0.11 -0.05 | 0.00 0.01 | 2.48 2.48", "N5 | 1.14 2.45 1.34 | 0.02 0.02 0.02 | 0.00 0.07 | -2.48 -2.44", "N6 | 2.69 -0.24 1.35 | 0.02 0.00 0.02 | 0.00 0.07 | -2.47 -2.44", "N7 | -0.41 -0.24 -3.52 | 0.01 0.00 -0.07 | 0.00 0.00 | -2.46 -2.48", "Al3 | -1.98 -1.15 1.92 | 0.00 0.00 0.04 | 0.00 0.01 | 2.49 2.48", "N8 | 2.70 1.56 -1.15 | 0.03 0.01 -0.02 | 0.00 0.05 | -2.48 -2.45"]}, "curves_in_HSE06": {"columns": "x | Q in u½Å | the cell's energy in eV above its own minimum, of Sc_Al–H_i(+1) | of Sc_Al–H_i(0). Brackets mark a point that the curve leaves out, as one charge's electrons are changing their state there or before it, and a dash one that wasn't obtained.", "points": ["-0.24 | -0.58 | 2.665 | (4.292)", "-0.19 | -0.46 | 1.451 | 3.045", "-0.14 | -0.33 | 0.631 | 2.162", "-0.09 | -0.22 | 0.265 | 1.732", "0.00 | 0.00 | 0.000 | 1.253", "0.11 | 0.27 | 0.227 | 1.038", "0.22 | 0.53 | 0.708 | 0.868", "0.33 | 0.80 | 1.258 | 0.668", "0.44 | 1.07 | 1.783 | 0.470", "0.56 | 1.33 | 2.242 | 0.301", "0.67 | 1.60 | 2.620 | 0.170", "0.78 | 1.87 | 2.919 | 0.077", "0.89 | 2.13 | 3.150 | 0.020", "1.00 | 2.40 | 3.331 | 0.000", "1.30 | 3.12 | 3.697 | 0.170", "1.55 | 3.72 | 4.031 | 0.621", "1.81 | 4.34 | (4.422) | 1.407", "2.08 | 4.99 | (4.733) | 2.569"]}, "host_crystal": {"primitive_cell_Å": ["3.1071 0.0000 0.0000", "-1.5536 2.6908 0.0000", "0.0000 0.0000 4.9789"], "supercell_matrix": [[-4, 0, 0], [1, -2, 2], [2, 5, 0]], "nearest_image_Å": 12.4, "means_over_directions_in_r²SCAN": {"optical_permittivity": 4.24, "static_permittivity": 8.23, "mean_longitudinal_optical_phonon_meV": 113}, "masses_of_one_band_and_valley_in_HSE06": {"electron": {"density_of_states": 0.3, "harmonic_mean": 0.3}, "hole": {"density_of_states": 1.6, "harmonic_mean": 0.64}}}, "notes_on_the_results": {"notes_with_values_in_HSE06_unless_they_name_another_method": ["This Sc_Al–H_i(+1) lies 0.52 eV above the lowest that was found at that charge, and so is metastable. The level between the two charges' lowest states is at 4.33 eV from the valence band's edge.", "Sc_Al–H_i(0) is never the lowest charge (a negative U), by at least 1.14 eV: +1 and -1 are equal at 3.20 eV from the valence band's edge.", "In HSE06, DD-r²SCAN, HISS and r²SCAN the carrier moves to other atoms on the way to the conduction band, and the curves follow it. Its first orbital might give a lower barrier.", "In HSE06, DD-r²SCAN, HISS and r²SCAN an atom moves by over 0.6 Å, so one straight vibration describes the change only roughly.", "In DD-r²SCAN the level stops moving along the line before it reaches the valence band. An excited state, which an extended curve may follow, or other motions could still take it there, so this doesn't show that holes are captured slowly."]}, "run_times": ["HSE06 relaxation and search for lower electronic states in our DFT code, 4 runs (161 atoms): 21 to 28 s each on one H100.", "HSE06 in our DFT code: both charges' relaxations, the points of both curves, and the searches for lower electronic states (161 atoms): 172 s on one H100.", "HSE06 relaxation of the perfect supercell, and band edges in the primitive cell, in our DFT code (160 atoms): 16 s on one H200.", "HSE06 electron–phonon couplings with the band edges in our DFT code (161 atoms): 88 s on one H100.", "DD-r²SCAN in our DFT code: both charges' relaxations, the points of both curves, and the searches for lower electronic states (161 atoms): 243 s on one H100.", "DD-r²SCAN relaxation of the perfect supercell, and band edges in the primitive cell, in our DFT code (160 atoms): 17 s on one H200.", "HISS in our DFT code: both charges' relaxations, the points of both curves, and the searches for lower electronic states (161 atoms): 214 s on one H100.", "HISS relaxation of the perfect supercell, and band edges in the primitive cell, in our DFT code (160 atoms): 34 s on one H200.", "r²SCAN in our DFT code: both charges' relaxations, the points of both curves, and the searches for lower electronic states (161 atoms): 721 s on 32 vCPUs (AMD EPYC 9755).", "r²SCAN relaxation of the perfect supercell, and band edges in the primitive cell, in our DFT code (160 atoms): 12 s on one H200."]}